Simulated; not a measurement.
{"formula": "YIn2GaS6", "space_group": "C2/c", "property": "Bader charges", "method": {"name": "r²SCAN+rVV10, with Bader's analysis of the density", "program": "our DFT code", "known_error": "In our tests on over 100 crystals, our DFT code's and VASP's mean charges of an element differed by 0.01 e in the median, and by about 0.3 e at most, in perchlorates, where our DFT code's match a calculation with all the electrons."}, "notes": ["Sites are numbered by element in the order of the structure's list, and are given only where an element's atoms differ by 0.05 e or more.", "A Bader charge is not an oxidation state: in a salt it's usually smaller, and in an alloy it also counts how the atoms share the space.", "Our own script averages the atoms' charges, and gives any maximum of the density on a bond between two like atoms of a non-metal or metalloid to those atoms.", "The remaining notes are on the crystal's structure and ground state.", "The gap in r²SCAN+rVV10 is typically 20 to 30% too narrow, by our tests."], "values": {"mean_charges_e": {"Y": 2.07, "In": 1.41, "Ga": 1.3, "S": -1.03}, "charges_of_unlike_sites_e": {"S1": -0.95, "S2": -0.99, "S3": -1.15}, "mean_basin_volumes_Å3": {"Y": 15.1, "In": 17.3, "Ga": 13.0, "S": 30.2}}, "structure": {"cell": {"a": 11.897, "b": 13.115, "c": 6.724, "beta": 111.69}, "sites": [["Y", "4e", 0, 0.0978, 0.25], ["In", "8f", 0.122, 0.4132, 0.1569], ["Ga", "4e", 0, 0.826, 0.25], ["S", "8f", 0.1183, 0.4102, 0.5272], ["S", "8f", 0.1243, 0.2282, 0.0777], ["S", "8f", 0.1309, 0.0645, 0.6717]], "relaxed_in": "r²SCAN+rVV10", "starting_structure": "a calculated one from the Alexandria database"}, "ground_state": {"method": "r²SCAN+rVV10", "program": "our DFT code", "energy_above_hull_meV_per_atom": 91, "magnetic_order": "none"}, "run_times": {"this_property": ["Our DFT code, r²SCAN+rVV10 single point with Bader charges (20 atoms, 90 k-points): 17 s on 16 vCPUs (AMD EPYC)."]}}